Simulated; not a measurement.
{"formula": "La5Mg4Ag", "space_group": "P4/mmm", "property": "orbital make-up of the electronic states", "method": {"name": "r²SCAN, with Löwdin's projections of the states", "program": "our DFT code", "known_error": "In our tests on 61 crystals, our DFT code and VASP agreed within 0.05 eV on a centre and 1 point on a share nine times in ten, but another choice of orbitals often changes a share by 10 to 60% of itself, and typically moves a centre by 0.1 eV, or by 0.3 for an early metal's d and 0.7 for a metal's p."}, "notes": ["Our DFT code projects the states on free atoms' orbitals, made orthogonal by Löwdin's method, and our own script averages over energy, so counts and shares are approximate.", "A shell's centre is the mean energy of the middle 80% of its filled states, over all its element's atoms, and its marks are the means around their 10% and 90% points. Its count includes its share of the bonds, so a formally empty shell has one too.", "Energies are from the Fermi level, and states are counted down to −12 eV, or −17 for La 5d. A shell may have gaps between its marks, so its centre is a mean and needn't be a level. Weight in a distant band can pull a mark far out, and the centre too.", "Densities of states are of both spins, and are converged to about 5%, except beside narrow peaks and in dips. Those at the Fermi level are averaged over about 0.1 eV, so beside a steep edge they take in its tail.", "The rest of the states lies in shells that aren't named, such as most elements' outer s, or in no orbital, as between the atoms. Most metals' empty p shells aren't projected on, so their neighbours' counts and shares take in part of that weight.", "The d shell of La is wide enough to take in part of the neighbours' states, so its weight in the filled states and at the Fermi level can be too high.", "The f shell of La is empty in the free atom, so its count is mixed in from other states, and its weight in the filled states and at the Fermi level depends much on the projection."], "caution": "The crystal's structure or ground state is in some doubt; see the notes after the results.", "structure": {"cell": {"a": 3.947, "c": 19.693}, "sites": [["La", "1a", 0, 0, 0], ["La", "2g", 0, 0, 0.2044], ["La", "2g", 0, 0, 0.4076], ["Mg", "2h", 0.5, 0.5, 0.1025], ["Mg", "2h", 0.5, 0.5, 0.304], ["Ag", "1d", 0.5, 0.5, 0.5]], "relaxed_in": "r²SCAN", "starting_structure": "a calculated one from the Alexandria database"}, "values": {"filled_shells": {"La 5d": {"electrons_per_atom": 2.7, "centre_eV": -1.17, "lower_mark_eV": -2.9, "upper_mark_eV": -0.2}, "La 4f": {"electrons_per_atom": 0.1, "centre_eV": -0.73, "lower_mark_eV": -2.8, "upper_mark_eV": -0.1}, "Ag 4d": {"electrons_per_atom": 9.7, "centre_eV": -5.0, "lower_mark_eV": -5.2, "upper_mark_eV": -4.8}}, "states_at_the_fermi_level_per_eV_per_atom": 0.8, "mean_states_per_eV_per_atom_in_ranges_from_the_fermi_level": {"−1.5 to 0 eV": 0.88, "−0.3 to 0 eV": 0.87, "0 to 0.3 eV": 1.02, "0 to 1.5 eV": 1.13}, "shares_at_the_fermi_level_percent": {"La 5d": 75, "La 4f": 7, "Ag 4d": 1, "the rest": 18}, "states_at_the_fermi_level_per_eV_per_atom_of_its_element": {"La 5d": 1.21, "La 4f": 0.11, "Ag 4d": 0.058}}, "ground_state": {"method": "r²SCAN", "program": "our DFT code", "energy_above_hull_meV_per_atom": 6, "magnetic_order": "ferrimagnetic", "kind_of_order_is_decided_in_this_method": false}, "notes_on_the_results": {"notes": ["Within 1.5 eV of the Fermi level the density of states, per eV and atom and averaged over about 0.1 eV, is highest (2.13) at the upper end of that range. Within 1.5 eV of the Fermi level it is lowest (0.32) at the lower end of that range.", "The remaining notes are on the crystal's structure and ground state.", "The magnetic order is undecided, since the lowest states are too close to rank with confidence. DFT often gives a metal weak moments that the real one lacks, so this one's may not be real."]}, "run_times": {"this_property": ["Our DFT code, r²SCAN single point with density of states, 2 runs (10 atoms, 1,156-point k-mesh for the density of states, spin-polarised): 50 s (243 k-points) and 72 s (588 k-points) on 16 vCPUs (AMD EPYC)."]}}